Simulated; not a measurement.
{"formula": "Na2BaP2O7", "space_group": "R32", "property": "effective masses", "method": {"name": "r²SCAN without spin–orbit coupling or phonons, as the bare bands' conductivity masses, averaged over each edge's carriers at 300 K", "program": "The DFT code and BoltzTraP2 26.3.1", "known_error": "We have no test on bands as narrow as its holes', whose masses depend strongly on the functional, and whose real carriers often hop as small polarons, while in our tests the electrons' masses of 12 semiconductors were 8% off HSE06's."}, "notes": ["A carrier's mass is the harmonic mean over directions.", "The distance to the next band is the least at one k-point, among the states within 0.1 eV of the edge.", "Coordinates of k are in the reciprocal axes of the conventional cell.", "The remaining notes are on the crystal's structure and ground state.", "The gap in r²SCAN is typically 20 to 30% too narrow, by our tests."], "structure": {"cell": {"a": 5.587, "c": 22.304}, "sites": [["Na", "6c", 0, 0, 0.2215], ["Ba", "3a", 0, 0, 0], ["P", "6c", 0, 0, 0.4281], ["O", "3b", 0, 0, 0.5], ["O", "18f", -0.0005, 0.2623, 0.5899]], "relaxed_in": "r²SCAN", "starting_structure": "a calculated one from the Alexandria database"}, "values": {"electron_mass_mₑ": 0.61, "electron_masses_by_direction_mₑ": {"in the ab plane": 0.57, "along c": 0.7}, "electron_density_of_states_mass_mₑ": 0.6, "effective_density_of_conduction_states_at_300_K_per_cm3": 1.2e+19, "conduction_bottom_at": "Γ", "distance_to_the_next_conduction_band_eV": 2.14, "hole_mass_mₑ": 10, "hole_masses_by_direction_mₑ": {"in the ab plane": 7.8, "along c": 23}, "hole_density_of_states_mass_mₑ": 16, "effective_density_of_valence_states_at_300_K_per_cm3": 1.5e+21, "valence_top_at": "zone-boundary point k = (0.5, 0, 0.5)", "distance_to_the_next_valence_band_eV": 0.0}, "ground_state": {"method": "r²SCAN", "program": "dft", "energy_above_hull_meV_per_atom": 95, "magnetic_order": "none"}, "run_times": {"this_property": ["r²SCAN single point with band energies, 2 runs (12 atoms, 49 k-points): 14 s (bands at 40 k-points) and 22 s (bands at 64 k-points) on 4 vCPUs (Intel Xeon).", "r²SCAN single point with band energies, 3 runs (12 atoms, 49 k-points): from 21 s (bands at 217 k-points) to 33 s (bands at 320 k-points) on 16 vCPUs (Intel Xeon), summing to 82 s.", "BoltzTraP2, band interpolation and Boltzmann transport (12 atoms, 5 bands, 281 irreducible k-points): 8 s on 4 vCPUs (AMD EPYC).", "Together these used 25 vCPU-minutes."]}}